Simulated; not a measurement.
{"formula": "Pd4SnSe8", "space_group": "F-43m", "property": "Bader charges", "method": {"name": "r²SCAN, with Bader's analysis of the density", "program": "our DFT code", "known_error": "In our tests on over 100 crystals, our DFT code's and VASP's mean charges of an element differed by 0.01 e in the median, and by about 0.3 e at most, in perchlorates, where our DFT code's match a calculation with all the electrons."}, "notes": ["Sites are numbered by element in the order of the structure's list, and are given only where an element's atoms differ by 0.05 e or more.", "A Bader charge is not an oxidation state: in a salt it's usually smaller, and in an alloy it also counts how the atoms share the space.", "Our own script averages the atoms' charges, and gives any maximum of the density on a bond between two like atoms of a non-metal or metalloid to those atoms.", "Electrons between the atoms, as in an electride, count as an atom's unless the density has a maximum there.", "The values leave out spin–orbit coupling."], "structure": {"cell": {"a": 10.765}, "sites": [["Pd", "16e", 0.3813, 0.3813, 0.3813], ["Sn", "4a", 0, 0, 0], ["Se", "16e", 0.1419, 0.1419, 0.1419], ["Se", "16e", 0.6148, 0.6148, 0.6148]], "relaxed_in": "r²SCAN", "starting_structure": "a calculated one from the Alexandria database"}, "values": {"mean_charges_e": {"Pd": 0.3, "Sn": 1.04, "Se": -0.28}, "charges_of_unlike_sites_e": {"Se1": -0.37, "Se2": -0.19}, "mean_basin_volumes_Å3": {"Pd": 16.3, "Sn": 25.6, "Se": 27.7}}, "ground_state": {"method": "r²SCAN", "program": "our DFT code", "energy_above_hull_meV_per_atom": 102, "magnetic_order": "none"}, "run_times": {"this_property": ["Our DFT code, r²SCAN single point with Bader charges (13 atoms, 7×7×7 k-mesh): 49 s on 4 vCPUs (Intel Xeon)."]}}